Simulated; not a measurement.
{"material": "I4/mcm Hf₂Si(101) on I4/mcm Fe₂B(101)", "family": "joints between two conductors", "design": {"substrate": "Fe2B", "film": "Hf2Si", "fit": 1}, "method": "One abrupt interface between two stoichiometric slabs in vacuum, at 0 K, with the film strained to the substrate. Indices are on the axes of each space group's standard setting. Each crystal was relaxed beforehand in r²SCAN+rVV10 in VASP. The learned potential PET-MAD ranked its faces and endings, and with D3 chose the arrangement, and but for magnetic metals and some other magnets set the film's thinning and inner displacements and each slab's far face, which DFT holds as they are. r²SCAN+rVV10 in our DFT code (PAW, 480 eV, dipole correction) relaxed up to 6 Å on each side of the interface, and the same atoms of each slab alone, for up to three pairs of endings. The values are those of the pair with the highest work of separation less the cost of its two cuts, which is the potential's less what the bare slabs gain in DFT.", "check_against_measurements": {"summary": "The works were compared with published values for 30 pairs. The 6 pairs of solid elements, whose values rest on estimated surface energies, were 0.27 J/m² off (root mean square), but the 24 of a metal on a carbide, nitride or boride, mostly measured as liquid drops and then raised by 28% (the median by which the solid metals' calculated surface energies exceed their liquids' measured surface tensions), were 1.3 J/m² too high on average, and their differences hardly beat predicting none (1.15 against 1.26 J/m²). The work functions of 41 faces, nearly all of elements, were 0.31 eV off, and 0.11 eV too low on average. Works between other compounds, and the distance, are unchecked. About a fifth of the library was added after this comparison: most of its magnets, ordered alloys and semimetals, every crystal of over 24 atoms, and those with Pr, Nd or a noble gas.", "properties": {"work of separation": {"bar": "missed, with an error in a change of 1.18 J/m², against a bar of 0.45 and 1.44 for predicting no change", "least_change_taken_as_resolved": "1.45 J/m²"}, "contact potential": {"bar": "missed, with an error in a change of 0.41 eV, against a bar of 0.30 and 0.82 for predicting no change", "least_change_taken_as_resolved": "0.45 eV"}}}, "warnings": ["Nothing tests how far the two crystals would react in time, or whether this interface could be grown. Other faces, endings or oxygen contents can give very different values."], "substrate": {"formula": "Fe2B", "space_group": "I4/mcm", "lattice_lengths_A": [5.081, 5.081, 4.226], "face": "(101)", "cells_in_the_ending": 1, "outer_planes_before_relaxing": "FeB, Fe at 0.5 Å, FeB at 1.8 Å, Fe at 2.2 Å", "on_the_relaxed_bare_face": "each element's outermost atom lies at a depth of 0.0 Å for Fe and 0.4 Å for B", "bare_work_function_eV": 4.23}, "film": {"formula": "Hf2Si", "space_group": "I4/mcm", "lattice_lengths_A": [6.538, 6.538, 5.157], "face": "(101)", "cells_in_the_ending": 1, "outer_planes_before_relaxing": "Hf, Si at 0.4 Å, Hf at 0.8 Å, Hf at 2.0 Å", "on_the_relaxed_bare_face": "each element's outermost atom lies at a depth of 0.0 Å for Hf and 0.1 Å for Si", "note": "The lattice lengths are the unstrained crystal's, and the bare levels the strained film's.", "bare_work_function_eV": 3.47}, "fit": "2 cells of Hf₂Si(101) on 3 of Fe₂B(101), with [11-1] along [010], in 50.4 Å² and 99 atoms; the film is strained by −3.1% and −4.5% in the plane and +2.1% along its normal", "values": {"work_of_separation_J_per_m2": 3.76, "shortest_distance_across_A": 2.27, "contact_potential_eV": -0.76}, "standard_errors": {}, "definitions": {"work_of_separation_J_per_m2": "The energy to part the interface into two relaxed slabs, with the film still strained.", "shortest_distance_across_A": "The shortest distance between an atom of the substrate and one of the film.", "contact_potential_eV": "The film's work function less the substrate's, on the bare faces that join."}, "search": ["the learned potential PET-MAD, with D3's dispersion, relaxed 32 placings, and has a work of separation of 4.74 J/m² for this one", "Fe₂B ends, before relaxing and in one cell of its face, in FeB, Fe at 0.5 Å, FeB at 1.8 Å, Fe at 2.2 Å", "Hf₂Si ends, before relaxing and in one cell of its face, in Hf, Si at 0.4 Å, Hf at 0.8 Å, Hf at 2.0 Å", "the potential has no spin, and was given Cr in place of Fe", "in the search, ferromagnetic Fe₂B kept its bulk's structure throughout"], "other_endings": [], "bonding": "shortest distance across 2.27 Å (Si–Fe, the film's atom first); contacts within 1.17 times their covalent radii and 0.7 Å of both atoms' shortest: Si–Fe 9.9 per nm² at 2.27–2.77 Å, Hf–B 6.0 per nm² at 2.38–2.54 Å, Hf–Fe 11.9 per nm² at 2.54–2.85 Å", "structure": {"cell_A": [[-3.097, 4.028, 0.0], [-6.31, -8.056, 0.0], [0.0, 0.0, 36.0]], "symbols": "Fe B Fe Fe B Fe Fe B Fe Fe B Fe Fe B Fe Fe B Fe Fe B Fe Fe B Fe Fe B Fe Fe B Fe Fe B Fe Fe B Fe Fe B Fe Fe B Fe Fe B Fe Fe B Fe Fe B Fe Fe B Fe Fe B Fe Fe B Fe Fe B Fe Hf Si Hf Hf Si Hf Hf Si Hf Hf Si Hf Hf Si Hf Hf Si Hf Hf Si Hf Hf Si Hf Hf Si Hf Hf Si Hf Hf Si Hf Hf Si Hf", "substrate_atoms": 63, "positions_from_the_learned_potential_A": [[-3.49, -0.55, 6.55], [-3.52, -2.7, 6.82], [-4.53, 1.86, 7.09], [-1.43, -0.03, 8.17], [-4.59, -3.53, 8.44], [-3.54, -1.65, 8.71], [-4.57, 1.83, 9.8], [-0.42, -0.32, 10.07], [-3.57, -3.82, 10.34], [-3.57, -1.68, 11.42], [-1.49, -1.15, 11.69], [-4.61, 0.73, 11.96], [-3.61, -3.85, 13.05], [-2.56, -1.97, 13.32], [-3.57, 2.59, 13.59], [-4.65, 0.7, 14.67], [-3.63, -2.79, 14.94], [-2.58, -0.92, 15.21], [-3.61, 2.56, 16.3], [-4.7, -3.62, 16.56], [-2.62, -3.08, 16.83], [-8.73, -4.58, 6.55], [-2.44, 1.32, 6.82], [-6.67, -6.2, 7.09], [-6.67, -4.06, 8.17], [-3.52, 0.5, 8.44], [-2.47, 2.38, 8.71], [-6.71, -6.23, 9.8], [-5.66, -4.35, 10.07], [-2.5, 0.21, 10.34], [-2.5, 2.35, 11.42], [-6.73, -5.17, 11.69], [-6.75, -7.32, 11.96], [-2.54, 0.18, 13.05], [-7.8, -6.0, 13.32], [-5.72, -5.47, 13.59], [-6.79, -7.35, 14.67], [-2.56, 1.24, 14.94], [-7.82, -4.94, 15.21], [-5.75, -5.49, 16.3], [-3.63, 0.41, 16.56], [-1.55, 0.94, 16.83], [-4.57, -4.58, 6.55], [-7.68, -2.7, 6.82], [-5.6, -2.17, 7.09], [-5.6, -0.03, 8.17], [-8.76, -3.53, 8.44], [-4.61, -5.68, 8.71], [-5.64, -2.2, 9.8], [-4.59, -0.32, 10.07], [-7.74, -3.82, 10.34], [-4.65, -5.71, 11.42], [-5.66, -1.15, 11.69], [-5.68, -3.3, 11.96], [-7.78, -3.85, 13.05], [-6.73, -1.97, 13.32], [-4.65, -1.44, 13.59], [-5.72, -3.32, 14.67], [-7.8, -2.79, 14.94], [-6.75, -0.92, 15.21], [-4.68, -1.47, 16.3], [-8.87, -3.62, 16.56], [-6.79, -3.08, 16.83], [-4.46, 0.66, 29.45], [-6.51, -1.02, 29.36], [-4.44, -2.6, 28.75], [-2.4, -1.08, 27.53], [-3.35, 1.39, 27.08], [-5.4, -0.32, 26.8], [-4.41, -2.58, 25.42], [-4.86, 1.75, 25.08], [-2.7, 0.21, 24.68], [-5.4, -0.33, 23.35], [-3.25, -1.89, 22.96], [-3.71, 2.48, 22.66], [-2.74, 0.22, 21.37], [-4.71, -1.53, 20.93], [-2.61, -3.13, 20.47], [-3.69, 2.53, 19.06], [-6.47, -1.0, 17.96], [-3.52, -0.76, 18.55], [-6.07, -5.38, 29.45], [-1.8, 1.0, 29.36], [-2.84, 3.45, 28.75], [-7.1, -3.1, 27.53], [-4.96, -4.66, 27.08], [-7.01, -6.36, 26.8], [-2.8, 3.47, 25.42], [-6.46, -4.29, 25.08], [-7.4, -1.8, 24.68], [-7.02, -6.35, 23.39], [-7.96, -3.86, 23.01], [-5.31, -3.58, 22.65], [-7.37, -1.77, 21.27], [-6.4, -7.54, 21.0], [-7.27, -4.96, 20.62], [-5.25, -3.37, 18.98], [-1.62, 0.99, 19.16], [-5.41, -6.65, 18.68]], "relaxed_positions_A": [[-3.49, -0.55, 6.55], [-3.52, -2.7, 6.82], [-4.53, 1.86, 7.09], [-1.43, -0.03, 8.17], [-4.59, -3.53, 8.44], [-3.54, -1.65, 8.71], [-4.57, 1.83, 9.8], [-0.42, -0.32, 10.07], [-3.57, -3.82, 10.34], [-3.57, -1.68, 11.42], [-1.49, -1.15, 11.69], [-4.59, 0.72, 11.96], [-3.6, -3.81, 13.06], [-2.51, -1.93, 13.29], [-3.55, 2.59, 13.63], [-4.7, 0.72, 14.7], [-3.65, -2.82, 15.06], [-2.6, -0.94, 15.28], [-3.62, 2.66, 16.37], [-4.63, -3.57, 16.48], [-2.57, -3.04, 17.08], [-8.73, -4.58, 6.55], [-2.44, 1.32, 6.82], [-6.67, -6.2, 7.09], [-6.67, -4.06, 8.17], [-3.52, 0.5, 8.44], [-2.47, 2.38, 8.71], [-6.71, -6.23, 9.8], [-5.66, -4.35, 10.07], [-2.5, 0.21, 10.34], [-2.5, 2.35, 11.42], [-6.73, -5.17, 11.69], [-6.75, -7.33, 11.95], [-2.54, 0.21, 13.09], [-7.75, -5.94, 13.25], [-5.69, -5.46, 13.58], [-6.85, -7.32, 14.62], [-2.62, 1.23, 15.06], [-7.8, -4.97, 15.2], [-5.7, -5.42, 16.33], [-3.62, 0.55, 16.45], [-1.46, 0.93, 16.84], [-4.57, -4.58, 6.55], [-7.68, -2.7, 6.82], [-5.6, -2.17, 7.09], [-5.6, -0.03, 8.17], [-8.76, -3.53, 8.44], [-4.61, -5.68, 8.71], [-5.64, -2.2, 9.8], [-4.59, -0.32, 10.07], [-7.74, -3.82, 10.34], [-4.65, -5.71, 11.42], [-5.66, -1.15, 11.69], [-5.67, -3.3, 11.94], [-7.78, -3.82, 13.03], [-6.69, -1.94, 13.28], [-4.6, -1.42, 13.61], [-5.69, -3.32, 14.59], [-7.83, -2.79, 14.91], [-6.72, -0.92, 15.2], [-4.7, -1.49, 16.35], [-8.81, -3.53, 16.32], [-6.73, -3.12, 16.66], [-4.45, 0.61, 29.4], [-6.49, -1.07, 29.31], [-4.43, -2.65, 28.7], [-2.38, -1.13, 27.48], [-3.34, 1.33, 27.03], [-5.38, -0.37, 26.75], [-4.39, -2.63, 25.37], [-4.84, 1.7, 25.03], [-2.68, 0.16, 24.63], [-5.39, -0.37, 23.28], [-3.25, -1.94, 22.91], [-3.71, 2.43, 22.62], [-2.74, 0.16, 21.32], [-4.72, -1.59, 20.88], [-2.6, -3.17, 20.41], [-3.7, 2.44, 19.08], [-6.48, -1.07, 17.96], [-3.55, -0.77, 18.49], [-6.05, -5.43, 29.4], [-1.79, 0.94, 29.31], [-2.82, 3.39, 28.7], [-7.08, -3.15, 27.48], [-4.94, -4.71, 27.03], [-6.99, -6.41, 26.75], [-2.78, 3.41, 25.37], [-6.45, -4.35, 25.03], [-7.39, -1.86, 24.63], [-7.01, -6.39, 23.33], [-7.95, -3.9, 22.96], [-5.3, -3.63, 22.59], [-7.39, -1.83, 21.19], [-6.39, -7.59, 20.95], [-7.26, -5.02, 20.57], [-5.28, -3.43, 18.93], [-1.59, 0.94, 19.11], [-5.34, -6.89, 18.58]], "largest_force_eV_per_A": 0.067}, "run_times": ["structure search with the learned potential PET-MAD and D3 (99 atoms): 199 s on 16 vCPUs (AMD EPYC).", "r²SCAN+rVV10 relaxation of a slab in our DFT code, 3 runs (36 to 99 atoms): 137 to 2,345 s each on 16 vCPUs (AMD EPYC, Intel Xeon).", "r²SCAN+rVV10 single point of a slab in our DFT code (99 atoms): 402 s on 60 vCPUs (AMD EPYC).", "r²SCAN+rVV10 single point of a slab in our DFT code, 2 runs (36 to 63 atoms): 83 to 97 s each on 16 vCPUs (AMD EPYC, Intel Xeon).", "r²SCAN+rVV10 single point of a slab in our DFT code, with no result as it stopped with an error, 2 runs: 1,161 to 1,584 s each on 16 vCPUs (Intel Xeon)."]}